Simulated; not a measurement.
{"formula": "In4SnSe4", "space_group": "Pa-3", "property": "effective masses", "method": {"name": "r²SCAN+rVV10 without spin–orbit coupling or phonons, as the bare bands' conductivity masses, averaged over each edge's carriers at 300 K", "program": "The DFT code and BoltzTraP2 26.3.1", "known_error": "In our tests against HSE06 with spin–orbit coupling, r²SCAN's mean masses were 8% off for the electrons of 12 semiconductors and 13% off for the holes of nine, which were mostly too light."}, "notes": ["The distance to the next band is the least at one k-point, among the states within 0.1 eV of the edge.", "Spin–orbit coupling on its heavy atoms can change the masses markedly.", "Spin–orbit coupling splits a degenerate valence top, and in our tests on nine cubic crystals made the holes' density-of-states mass 1.8 times lighter.", "The remaining notes are on the crystal's structure and ground state.", "The gap in r²SCAN+rVV10 is typically 20 to 30% too narrow, by our tests.", "With spin–orbit coupling a gap in r²SCAN+rVV10 is usually too narrow, so it needn't be nearer the real one than the gap without."], "caution": "The crystal's structure or ground state is in some doubt; see the notes after the results.", "structure": {"cell": {"a": 12.774}, "sites": [["In", "8c", 0.225, 0.225, 0.225], ["In", "24d", 0.0326, 0.5685, 0.7258], ["Sn", "8c", 0.0981, 0.0981, 0.0981], ["Se", "8c", 0.4254, 0.4254, 0.4254], ["Se", "24d", 0.072, 0.7352, 0.1733]], "relaxed_in": "r²SCAN+rVV10", "starting_structure": "a calculated one from the Materials Project"}, "values": {"electron_mass_mₑ": 0.15, "electron_density_of_states_mass_mₑ": 0.14, "effective_density_of_conduction_states_at_300_K_per_cm3": 1.4e+18, "conduction_bottom_at": "Γ", "distance_to_the_next_conduction_band_eV": 0.61, "hole_mass_mₑ": 1.1, "hole_density_of_states_mass_mₑ": 2.4, "effective_density_of_valence_states_at_300_K_per_cm3": 9.1e+19, "valence_top_at": "Γ", "distance_to_the_next_valence_band_eV": 0.0}, "ground_state": {"method": "r²SCAN+rVV10", "program": "dft", "energy_above_hull_meV_per_atom": 0, "magnetic_order": "none"}, "notes_on_the_results": {"notes": ["Three bands meet at the valence top, to within 5 meV.", "The remaining notes are on the crystal's structure and ground state.", "The ground state's band edges weren't searched for again with spin–orbit coupling, so its gap with that may be too wide."]}, "run_times": {"this_property": ["r²SCAN+rVV10 single point with band energies, 6 runs (72 atoms, 4 k-points): from 23 s (bands at 6 k-points) to 16 min (bands at 320 k-points) on 16 vCPUs (AMD EPYC), summing to 46 min.", "BoltzTraP2, band interpolation and Boltzmann transport (72 atoms, 13 bands, 309 irreducible k-points): 6 s on 4 vCPUs (Intel Xeon).", "Together these used 12 vCPU-hours."]}}